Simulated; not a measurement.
{"formula": "K2CdZr(C2O4)4·8H2O", "space_group": "I-4", "property": "effective masses", "method": {"name": "r²SCAN+rVV10 without spin–orbit coupling or phonons, as the bare bands' conductivity masses, averaged over each edge's carriers at 300 K", "program": "The DFT code and BoltzTraP2 26.3.1"}, "notes": ["A carrier's mass is the harmonic mean over directions.", "The distance to the next band is the least at one k-point, among the states within 0.1 eV of the edge.", "Values are capped at 50 mₑ. A heavier mass is only rough, and the interpolation's noise can make it far too light.", "Coordinates of k are in the reciprocal axes of the conventional cell.", "The remaining notes are on the crystal's structure and ground state.", "The gap in r²SCAN+rVV10 is typically 20 to 30% too narrow, by our tests."], "caution": "Some of these results are doubtful; see the notes after them.", "structure": {"cell": {"a": 11.188, "c": 8.689}, "sites": [["K", "2a", 0, 0, 0], ["K", "2c", 0, 0.5, 0.25], ["Cd", "2b", 0, 0, 0.5], ["Zr", "2d", 0, 0.5, 0.75], ["H", "8g", 0.0894, 0.2428, 0.261], ["H", "8g", 0.0921, 0.7401, 0.9906], ["H", "8g", 0.1698, 0.7487, 0.1388], ["H", "8g", 0.1679, 0.2511, 0.1126], ["C", "8g", -0.0002, 0.2759, 0.5464], ["C", "8g", 0.0077, 0.771, 0.7117], ["O", "8g", 0, 0.2039, 0.4379], ["O", "8g", 0.0057, 0.3886, 0.5366], ["O", "8g", 0.005, 0.6883, 0.8142], ["O", "8g", 0.0164, 0.8787, 0.7349], ["O", "8g", 0.1456, 0.2939, 0.2067], ["O", "8g", 0.1491, 0.7911, 0.0436]], "relaxed_in": "r²SCAN+rVV10", "starting_structure": "a calculated one from the Materials Project"}, "values": {"electron_mass_mₑ": 13, "electron_masses_by_direction_mₑ": {"in the ab plane": 8.9, "along c": "over 50"}, "electron_density_of_states_mass_mₑ": 12, "effective_density_of_conduction_states_at_300_K_per_cm3": 1e+21, "conduction_bottom_at": "zone-boundary point k = (0.5, 0.5, 0)", "distance_to_the_next_conduction_band_eV": 0.37, "hole_mass_mₑ": 4.8, "hole_masses_by_direction_mₑ": {"in the ab plane": 3.6, "along c": 13}, "hole_density_of_states_mass_mₑ": 6.5, "effective_density_of_valence_states_at_300_K_per_cm3": 4.2e+20, "valence_top_at": "zone-boundary point k = (0.5, 0.5, 0)", "distance_to_the_next_valence_band_eV": 0.18}, "ground_state": {"method": "r²SCAN+rVV10", "program": "dft", "energy_above_hull_meV_per_atom": 36, "magnetic_order": "none"}, "notes_on_the_results": {"notes": ["Electrons, whose edge lies at the zone-boundary point k = (0.5, 0.5, 0): 8.90 mₑ in the ab plane and 87 along c, with a harmonic mean of 12.7. Their density-of-states mass, with all bands and valleys, is 12.0 mₑ. At the edge's own wavevector, the next band lies 0.53 eV higher. Among the states within 0.1 eV of the edge, that vertical distance falls to about 0.37 eV."], "on_the_method": {"known_error": "We have no test on bands as narrow as its electrons' and holes', whose masses depend strongly on the functional, and whose real carriers often hop as small polarons."}}, "run_times": {"this_property": ["r²SCAN+rVV10 single point with band energies, 5 runs (52 atoms, 3×3×3 k-mesh): from 16 s (bands at 18 k-points) to 1.8 min (bands at 320 k-points) on 16 vCPUs (AMD EPYC), summing to 4.9 min.", "BoltzTraP2, band interpolation and Boltzmann transport (52 atoms, 7 bands, 168 irreducible k-points): 4 s on 4 vCPUs (AMD EPYC).", "Together these used 79 vCPU-minutes."]}}